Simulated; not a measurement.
{"formula": "NiMn4O8", "space_group": "C2/m", "property": "orbital make-up of the electronic states", "method": {"name": "r²SCAN+U (U = 2.4 eV on Ni and 1.7 eV on Mn), with Löwdin's projections of the states", "program": "our DFT code", "known_error": "In our tests on eleven compounds of Cr to Ni, VASP's U, which acts on other orbitals than our DFT code's, gave the d states 1 to 9 points more of the valence edge, in one made the lowest empty state another band's, and moved the d states' centre up by up to 0.4 eV and the anion's p down by up to 0.6 in the five where those were compared, while another choice of orbitals often changes a share by 10 to 60% of itself."}, "notes": ["Our DFT code projects the states on free atoms' orbitals, made orthogonal by Löwdin's method, and our own script averages over energy, so counts and shares are approximate.", "A shell's centre is the mean energy of the middle 80% of its filled states, over all its element's atoms, and its marks are the means around their 10% and 90% points. Its count includes its share of the bonds, so a formally empty shell has one too.", "What a shell has below the lowest energy that is counted, as in the 2s bands of N, O and F, is left out, so its count can be short.", "Energies are from the Fermi level, and states are counted down to −12 eV. A shell may have gaps between its marks, so its centre is a mean and needn't be a level. Weight in a distant band can pull a mark far out, and the centre too.", "The U lowers the filled states of the shell that it acts on and raises the empty ones, so these figures depend on its size.", "Densities of states are of both spins, and are converged to about 5%, except beside narrow peaks and in dips. Those at the Fermi level are averaged over about 0.1 eV, so beside a steep edge they take in its tail.", "The rest of the states lies in shells that aren't named, such as most elements' outer s, or in no orbital, as between the atoms. Most metals' empty p shells aren't projected on, so their neighbours' counts and shares take in part of that weight.", "The remaining notes are on the crystal's structure and ground state.", "r²SCAN+U can choose the wrong magnetic order, or give one to a crystal that really has none."], "caution": "The crystal's structure or ground state is in some doubt; see the notes after the results.", "structure": {"cell": {"a": 10.168, "b": 5.718, "c": 5.855, "beta": 123.65}, "sites": [["Ni", "2a", 0, 0, 0], ["Mn", "2b", 0, 0.5, 0], ["Mn", "2c", 0, 0, 0.5], ["Mn", "4e", 0.25, 0.25, 0], ["O", "4i", 0.2336, 0, 0.1954], ["O", "4i", 0.2468, 0, 0.778], ["O", "8j", 0.0259, 0.2536, 0.7897]], "relaxed_in": "r²SCAN+U (U = 2.4 eV on Ni and 1.7 eV on Mn)", "starting_structure": "a calculated one from the Materials Project"}, "values": {"filled_shells": {"Ni 3d": {"electrons_per_atom": 8.2, "centre_eV": -3.36, "lower_mark_eV": -6.0, "upper_mark_eV": -1.5}, "Mn 3d": {"electrons_per_atom": 4.9, "centre_eV": -4.41, "lower_mark_eV": -6.7, "upper_mark_eV": -1.9}, "O 2p": {"electrons_per_atom": 5.0, "centre_eV": -4.04, "lower_mark_eV": -6.5, "upper_mark_eV": -1.6}}, "states_at_the_fermi_level_per_eV_per_atom": 0.31, "mean_states_per_eV_per_atom_in_ranges_from_the_fermi_level": {"−1.5 to 0 eV": 0.25, "−0.3 to 0 eV": 0.21, "0 to 0.3 eV": 0.22, "0 to 1.5 eV": 0.12}, "shares_at_the_fermi_level_percent": {"O 2p": 60, "Mn 3d": 21, "Ni 3d": 16, "the rest": 3}, "states_at_the_fermi_level_per_eV_per_atom_of_its_element": {"Ni 3d": 0.63, "Mn 3d": 0.22, "O 2p": 0.31}}, "ground_state": {"method": "r²SCAN+U", "program": "our DFT code", "energy_above_hull_meV_per_atom": 118, "magnetic_order": "ferrimagnetic", "kind_of_order_is_decided_in_this_method": false}, "notes_on_the_results": {"notes": ["Within 1.5 eV of the Fermi level the density of states, per eV and atom and averaged over about 0.1 eV, is highest (0.67) at the lower end of that range. Within 1.5 eV of the Fermi level it is lowest (0.031) at +0.45 eV.", "The remaining notes are on the crystal's structure and ground state.", "Another structure of this formula, one from Alexandria in space group C2/m too but with its atoms arranged differently, lies 58 meV per atom below the crystal.", "The magnetic order is undecided, since the lowest states are too close to rank with confidence.", "The electrons with a U may settle in several states, and this is the lowest that a search found in this cell.", "The crystal comes out as a metal with its U, which suits insulators: a U favours moments, and an order of charges or orbitals that would open a gap can be missed."]}, "run_times": {"this_property": ["Our DFT code, r²SCAN+U single point with density of states (13 atoms, 567 k-points, 3,584-point k-mesh for the density of states, spin-polarised): 2.6 min on 16 vCPUs (Intel Xeon)."]}}